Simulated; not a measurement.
{"formula": "P4O3S6", "space_group": "P2_1/m", "property": "orbital make-up of the electronic states", "method": {"name": "r²SCAN+rVV10, with Löwdin's projections of the states", "program": "our DFT code", "known_error": "In our tests on 61 crystals, our DFT code and VASP agreed within 0.05 eV on a centre and 1 point on a share nine times in ten, but another choice of orbitals often changes a share by 10 to 60% of itself, and typically moves a centre by 0.1 eV, or by 0.3 for an early metal's d and 0.7 for a metal's p."}, "notes": ["Our DFT code projects the states on free atoms' orbitals, made orthogonal by Löwdin's method, and our own script averages over energy, so counts and shares are approximate.", "A shell's centre is the mean energy of the middle 80% of its filled states, over all its element's atoms, and its marks are the means around their 10% and 90% points. Its count includes its share of the bonds, so a formally empty shell has one too.", "Energies are from the valence-band top, and states are counted down to −12 eV. A shell may have gaps between its marks, so its centre is a mean and needn't be a level. Weight in a distant band can pull a mark far out, and the centre too.", "The shares of the highest filled and the lowest empty state are means over any states that are degenerate with them. Those within 0.3 eV can differ, since a flatter band nearby can outweigh that state.", "The rest of the states lies in shells that aren't named, such as most elements' outer s, or in no orbital, as between the atoms.", "The remaining notes are on the crystal's structure and ground state.", "In a crystal of molecules, the gap in r²SCAN+rVV10 was typically 35 to 45% narrower than by G₀W₀ in our tests."], "caution": "Some of these results are doubtful; see the notes after them.", "values": {"filled_shells": {"P 3p": {"electrons_per_atom": 1.9, "centre_eV": -5.05, "lower_mark_eV": -10.2, "upper_mark_eV": -0.8}, "O 2p": {"electrons_per_atom": 4.7, "centre_eV": -5.58, "lower_mark_eV": -10.1, "upper_mark_eV": -2.7}, "S 3p": {"electrons_per_atom": 4.3, "centre_eV": -1.99, "lower_mark_eV": -5.7, "upper_mark_eV": -0.3}}, "shares_within_0.3_eV_of_the_valence_band_top_percent": {"S 3p": 84, "P 3p": 9, "O 2p": 2, "the rest": 5}, "shares_within_0.3_eV_of_the_conduction_band_bottom_percent": {"S 3p": 44, "P 3p": 23, "O 2p": 2, "the rest": 31}, "shares_of_the_highest_filled_state_percent": {"S 3p": 92, "P 3p": 2, "O 2p": 2, "the rest": 4}, "shares_of_the_lowest_empty_state_percent": {"S 3p": 44, "P 3p": 17, "O 2p": 3, "the rest": 37}}, "structure": {"cell": {"a": 6.554, "b": 12.172, "c": 7.035, "beta": 103.55}, "sites": [["P", "2e", 0.2022, 0.25, 0.31], ["P", "2e", 0.7121, 0.25, 0.5306], ["P", "4f", 0.319, 0.1287, 0.682], ["O", "2e", 0.2994, 0.25, 0.7707], ["O", "4f", 0.2003, 0.1473, 0.4553], ["S", "2e", 0.497, 0.25, 0.2508], ["S", "2e", 0.9768, 0.25, 0.0868], ["S", "4f", 0.2058, 0.0144, 0.8063], ["S", "4f", 0.366, 0.6102, 0.3167]], "relaxed_in": "r²SCAN+rVV10", "starting_structure": "a calculated one from the Materials Project"}, "ground_state": {"method": "r²SCAN+rVV10", "program": "our DFT code", "energy_above_hull_meV_per_atom": 12, "magnetic_order": "none"}, "notes_on_the_results": {"notes": ["What a shell has below the lowest energy that is counted, as in the 2s bands of N, O and F, is left out, so its count can be short. That limit may run through a band here, so the marks and centres of P 3p and O 2p may depend on it."]}, "run_times": {"this_property": ["Our DFT code, r²SCAN+rVV10 single point with density of states (26 atoms, 48 k-points, 360-point k-mesh for the density of states): 57 s on 16 vCPUs (AMD EPYC)."]}}